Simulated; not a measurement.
{"formula": "InNpO4(OH)2", "space_group": "P-1", "property": "relaxed structure and formation energy", "method": {"name": "r²SCAN", "program": "dft", "known_error": "On compounds of Pa to Cm in our tests, with or without rVV10, it missed over 50 measured formation enthalpies by 0.07 to 0.08 eV per atom and 147 volumes by 2.2% on average."}, "notes": ["A learned potential took the relaxation's first steps, and DFT finished it. No distortion of lower symmetry was looked for, except any that an order of spins or orbitals brings, so the crystal may be unstable against one.", "The values with spin–orbit coupling rest on a further run, with no atom moved. All the others leave it out. With Pa to Cm we haven't tested the coupling's effect on the formation energy against measurement, and it can differ much between functionals and between programs.", "The hull is built from a list of measured and predicted phases of these elements, in the same method. Most of those were relaxed by a learned potential and then loosely by DFT, which in a few left the potential's cell as it was.", "In our tests the cohesive energies of Th to Cm missed by up to 1 eV per atom.", "The formation energy leaves out zero-point energy, which matters with so much hydrogen.", "A label such as O1 counts that element's sites, in the structure's order.", "Our list of phases has no other structure of this formula, so none was compared.", "Neptunium has no stable isotope, so this crystal is radioactive.", "Where empty 5f levels set the gap, that in r²SCAN can be far narrower than a hybrid functional's, and we haven't tested it against measurement.", "With spin–orbit coupling a gap in r²SCAN is usually too narrow, so it needn't be nearer the real one than the gap without."], "values": {"formation_energy_eV_per_atom": -1.923, "energy_above_hull_meV_per_atom": 63, "cohesive_energy_eV_per_atom": 4.77, "band_gap_eV": 1.33, "gap_is_direct": true, "least_direct_gap_eV": 1.33, "density_g_per_cm3": 6.4, "volume_Å3_per_atom": 11.68, "magnetic_order": "none", "formation_energy_with_spin_orbit_eV_per_atom": -1.954, "band_gap_with_spin_orbit_eV": 1.17, "least_direct_gap_with_spin_orbit_eV": 1.18, "dimensions_of_bonding": 3, "is_polar": false, "nearest_neighbours_Å": {"O–H": 0.97, "Np–O": 1.9, "In–O": 2.09}, "neighbours": {"In": "6 O (2 at 2.09, 2 at 2.19 and 2 at 2.21 Å) [InO₆ octahedron, angles 87 to 93°]", "Np": "6 O (4 at 1.90 and 2 at 2.32 Å) [NpO₆ octahedron, uneven bonds]", "O1": "1 H at 0.97 Å, 1 In at 2.09 Å and 1 Np at 2.32 Å", "O2": "1 Np at 1.90 Å and 1 In at 2.21 Å", "O3": "1 Np at 1.90 Å and 1 In at 2.19 Å", "H": "1 O at 0.97 Å, facing 1 O at 2.23 Å (O–H···O 140°)"}, "shortest_distances_of_other_pairs_Å": {"In–Np": 3.79}, "lowest_mixture_of_other_formulas": [{"formula": "NpO3", "space_group": "I4/mcm", "share_of_atoms": 0.4, "formation_energy_eV_per_atom": -2.971, "structure_is_by_analogy": true}, {"formula": "In(OH)3", "space_group": "R-3", "share_of_atoms": 0.35, "formation_energy_eV_per_atom": -1.374, "structure_is_from": "the Materials Project"}, {"formula": "InO(OH)", "space_group": "Pmn2_1", "share_of_atoms": 0.2, "formation_energy_eV_per_atom": -1.575, "structure_is_from": "the Materials Project"}, {"formula": "O2", "space_group": "C2/m", "share_of_atoms": 0.05, "formation_energy_eV_per_atom": -0.028, "structure_is_from": "the Materials Project"}], "energy_above_that_mixture_meV_per_atom": 63}, "structure": {"cell": {"a": 5.058, "b": 5.182, "c": 5.702, "alpha": 63.04, "beta": 67.53, "gamma": 64.31}, "sites": [["In", "1a", 0, 0, 0], ["Np", "1h", 0.5, 0.5, 0.5], ["O", "2i", 0.0783, 0.7576, 0.7574], ["O", "2i", 0.2665, 0.5828, 0.2667], ["O", "2i", 0.396, 0.1388, 0.7312], ["H", "2i", 0.1066, 0.2603, 0.2381]], "relaxed_in": "r²SCAN", "before_relaxation": {"source": "a calculated one from the Alexandria database", "space_group": "P-1", "cell": {"a": 5.208, "b": 5.35, "c": 5.771, "alpha": 62.58, "beta": 66.71, "gamma": 64.11}, "sites": [["In", "1a", 0, 0, 0], ["Np", "1h", 0.5, 0.5, 0.5], ["O", "2i", 0.0889, 0.7554, 0.7577], ["O", "2i", 0.266, 0.5967, 0.2664], ["O", "2i", 0.3846, 0.1503, 0.7303], ["H", "2i", 0.0932, 0.2635, 0.2346]]}}, "notes_on_the_results": {"notes": ["Through its 6 O, In shares corners with 6 Np. Through its 6 O, Np shares corners with 6 In.", "The formation energy is relative to tetragonal In, α-Np, O₂ molecules and H₂ molecules.", "No moments survive from a start with parallel spins.", "The band gap is direct, at the zone-boundary point k = (0.5, 0.5, 0.5). Here k is in the reciprocal axes of the conventional cell."]}, "run_times": {"relaxation_and_ground_state": ["The learned potential PET-OMat, first guess at the structure, which DFT may not use (10 atoms): 10 s on 4 vCPUs (AMD EPYC).", "r²SCAN single point, 2 runs (10 atoms): 14 s (60 k-points) and 63 s (80 k-points, spin-polarised) on 4 vCPUs (Intel Xeon).", "r²SCAN single point, 2 runs (10 atoms): 4 s (336 k-points) and 26 s (80 k-points, spin-polarised) on 16 vCPUs.", "r²SCAN relaxation (10 atoms, 80 k-points, 7 steps): 36 s on 16 vCPUs (Intel Xeon).", "r²SCAN single point with band energies (10 atoms, 80 k-points, bands at 259 k-points): 4 s on 16 vCPUs (AMD EPYC).", "r²SCAN single point with band energies (10 atoms, 80 k-points, bands at 45 k-points): 20 s on 4 vCPUs (Intel Xeon).", "r²SCAN+SOC single point with band energies, 2 runs (10 atoms, 60 k-points): 17 s (bands at 13 k-points) and 1.9 min (with a search for the band edges over many further k-points) on 16 vCPUs (Intel Xeon).", "Together these used 60 vCPU-minutes."]}}